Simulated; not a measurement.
{"formula": "SrMg2S3", "space_group": "P-3m1", "property": "point defect", "of": {"defect": "Li on Sr's site"}, "method": {"name": "DD-RSH-CAM supercell at one k-point, with the atoms held where r²SCAN left them after a search in PBEsol, and corrected for its size", "program": "VASP 6.6.1, with our DFT code for the band gap and the permittivities, and pydefect 0.10.1 for the correction", "known_error": "Four deep acceptors' levels were 0.4 to 1.2 eV deeper than measured."}, "notes": ["Charges from +1 to −1 were calculated, in a supercell of 54 atoms whose images lie 11.6 Å apart. There, at one mean-value k-point, away from Γ, VASP relaxed eleven defect structures with PBEsol, and then, with r²SCAN, the best at each charge that the defect held. A relaxation stops, often at its first step in the second functional, once it is predicted to gain under 4 meV more in the first or 8 meV in the second, and that gain is counted. One that runs out of steps may have up to 50 meV left. The size correction (after Kumagai and Oba) uses a static permittivity of 13.7 to 15.2 by axis.", "This Li has no valence electron left to give once the defect's charge is −1, so at +1 the further holes are on the host's atoms. Only the nearest neighbours are listed, so longer bonds may be left out.", "The remaining notes are on the crystal's structure and ground state.", "The gap in r²SCAN is typically 20 to 30% too narrow, by our tests."], "values": {"host_band_gap_eV": 4.19, "stable_charges": [1, -1], "transition_levels": [{"charges": "+1/-1", "above_valence_band_eV": 1.09, "below_conduction_band_eV": 3.1}]}, "structure": {"cell": {"a": 3.875, "c": 9.542}, "sites": [["Sr", "1a", 0, 0, 0], ["Mg", "2d", "1/3", "2/3", 0.3461], ["S", "1b", 0, 0, 0.5], ["S", "2d", "1/3", "2/3", 0.8029]], "relaxed_in": "r²SCAN", "starting_structure": "a calculated one from the Open Quantum Materials Database"}, "ground_state": {"method": "r²SCAN", "program": "our DFT code", "energy_above_hull_meV_per_atom": 76, "magnetic_order": "none"}, "notes_on_the_results": {"notes": ["VASP then ran DD-RSH-CAM on three of the defect's structures and on the perfect cell, with the atoms held. Those are the states that were stable in r²SCAN or might become so, and the hybrid hasn't tested any other charge. The valence-band top is the perfect cell's highest level, moved by r²SCAN's step from its k-point to the true top, and the gap of 4.2 eV is DD-RSH-CAM's by our DFT code. DD-RSH-CAM's share of exact exchange falls from 100% at short range to 21% at long range, which is the inverse of the crystal's electronic permittivity, and is half way between at 0.4 Å.", "As the Fermi level rises through the gap, the defect's charge goes from +1 to −1. (+1/−1) lies 1.09 eV above the valence-band top and 3.10 eV below the conduction-band bottom. It takes more than one electron at once (negative U), and there the charge 0 lies 0.50 eV higher.", "Counting from the valence-band top, the study from r²SCAN's energies, in HSE06's gap of 3.5 eV, has (+1/−1) at 0.61 eV. That puts (+1/−1) 2.93 eV below HSE06's conduction-band bottom.", "At a charge of −1, it has 6 S at 2.67 to 3.12 Å, where Sr had 6 S at 2.92 Å, and lies 0.3 Å off the site. At a charge of +1, it has 5 S at 2.48 to 2.74 Å, where Sr had 6 S at 2.92 Å (of which 1 S is now 3.69 Å away), and lies 0.8 Å off the site, and 2 S atoms have moved 1.0 Å towards the defect's site, and two S have formed a bond of 2.13 Å."]}, "run_times": {"this_property": ["Our DFT code, r²SCAN DFPT permittivity and Born charges with their ground state (6 atoms, 72 k-points, further k-points of its own for the field's response): 14 s on 4 vCPUs (Intel Xeon).", "Our DFT code, RPA@r²SCAN dielectric matrix at one q-point with its ground state (6 atoms, 4 k-points, 1,114 empty bands, 150 eV screening cutoff): 5 s on 16 vCPUs (Intel Xeon).", "Our DFT code, DD-RSH-CAM single point (6 atoms, 50 k-points): 10 s on 16 vCPUs (Intel Xeon).", "Our DFT code, DD-RSH-CAM's screened stand-in single point with band energies (6 atoms, 50 k-points, bands at 2 k-points): 8 s on 16 vCPUs (AMD EPYC).", "Our DFT code, r²SCAN single point (6 atoms, 72 k-points): 7 s on 4 vCPUs (Intel Xeon).", "Our DFT code, HSE06 single point with band energies (6 atoms, 50 k-points, bands at 2 k-points): 9 s on 16 vCPUs (AMD EPYC).", "Our DFT code, r²SCAN single point with band energies (6 atoms, 144 k-points, bands at 4 k-points): 8 s on 4 vCPUs (Intel Xeon).", "Our DFT code, r²SCAN DFPT Γ-point phonons, permittivity and Born charges with their ground state (6 atoms, 72 k-points, further k-points of its own for the field's response): 21 s on 4 vCPUs (Intel Xeon).", "pydefect, finite-size charge corrections, 22 runs: 2 to 4 s each on 4 vCPUs (AMD EPYC), summing to 61 s.", "Its runs, timed or not, include those on the perfect crystal, and the semilocal search for the defect's structures."]}}